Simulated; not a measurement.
{"formula": "CsTl2In3Br6", "space_group": "C2/m", "property": "band gap", "method": {"name": "HSE06, without phonons or spin–orbit coupling, but for the values that name the coupling", "program": "dft", "known_error": "In our tests on 150 semiconductors to which it gave 1 to 4 eV, HSE06 missed the measured gap by 0.3 eV on average, and was up to about 1 eV too narrow in ionic ones."}, "notes": ["The change that spin–orbit coupling makes to the gap is from HSE06 made self-consistent with it.", "In our tests on five halides of Tl or Pb, HSE06's gap with the coupling was 0.4 to 1.0 eV narrower than the measured one.", "Coordinates of k are in the reciprocal axes of the conventional cell."], "caution": "The crystal's structure or ground state is in some doubt; see the notes after the results.", "structure": {"cell": {"a": 16.89, "b": 5.619, "c": 8.257, "beta": 91.37}, "sites": [["Cs", "2a", 0, 0, 0], ["Tl", "4i", 0.3361, 0, 0.5382], ["In", "2c", 0, 0, 0.5], ["In", "4i", 0.3217, 0, 0.0671], ["Br", "4i", 0.1694, 0, 0.744], ["Br", "4i", 0.171, 0, 0.2604], ["Br", "4i", 0.507, 0, 0.7329]], "relaxed_in": "r²SCAN+rVV10", "starting_structure": "a calculated one from the Alexandria database"}, "values": {"band_gap_eV": 2.53, "gap_type": "indirect", "valence_top_at": "Γ", "conduction_bottom_at": "zone-boundary point k = (0.5, 0.5, 0)", "least_direct_gap_eV": 2.59, "least_direct_gap_at": "zone-boundary point k = (0.5, 0.5, 0)", "band_gap_with_spin_orbit_eV": 2.39, "least_direct_gap_with_spin_orbit_eV": 2.51}, "ground_state": {"method": "r²SCAN+rVV10", "program": "dft", "energy_above_hull_meV_per_atom": 38, "band_gap_eV": 2.19, "band_gap_with_spin_orbit_eV": 2.0, "magnetic_order": "none"}, "notes_on_the_results": {"notes": ["The remaining notes are on the crystal's structure and ground state.", "The crystal's relaxation moved far from the starting structure."]}, "run_times": {"this_property": ["HSE06 single point with band energies, 2 runs (12 atoms): 9 s (10 k-points, bands at 2 k-points) and 15 s (30 k-points, bands at 4 k-points) on 16 vCPUs (Intel Xeon).", "HSE06+SOC single point with band energies (12 atoms, 10 k-points, bands at 2 k-points): 83 s on 16 vCPUs (Intel Xeon).", "Together these used 29 vCPU-minutes."]}}